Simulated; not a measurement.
{"formula": "CuMnTeS", "space_group": "R3m", "property": "lattice thermal conductivity", "of": {"temperature_K": 300}, "method": {"name": "the phonons' Boltzmann equation with three-phonon, four-phonon and isotope scattering but none by electrons or spins, and wave-like tunnelling between branches, on forces from r²SCAN", "program": "The DFT code, phono3py 4.13 and FourPhonon 1.3, with our own scripts for the force constants", "known_error": "In our test on six metals, against the lattice's part in published calculations that have the electrons' scattering, three came within 15% and three were about 2 to 4 times too high, and four carbides and nitrides that we checked for their high values were 4 to 9 times too high."}, "notes": ["Te and S are ordered here on sites with like surroundings, over which a real sample may mix them at random. The conductivity is the ordered model's. Scattering by disorder is left out, so the disordered alloy's may be several times lower, above all where it mixes unlike masses.", "The conductivity is a mean over directions, for the perfect lattice as it is at 0 K, whether or not that survives to this temperature.", "The force constants were fitted to the forces in 108 randomly displaced supercells, without the long-range forces of Born charges, which need a gap.", "In r²SCAN the crystal has no gap, or one of under 0.1 eV. Heat that electrons carry, which is most of a good metal's, is left out, and so is their scattering of phonons. In our test, InAs, InSb and black phosphorus, whose calculated gaps are under 0.1 eV, came within 13% of their measured conductivities. Cu, TiC and θ-TaN came within 15% of the lattice's part in published calculations that have that scattering, but W was 4 times as high. Al was about 2 to 3.5 times as high as published even without it. TiN, HfN, TaC and NbC, which were checked for their high values, were 4 to 9 times as high as published lattice parts.", "The strongest bonds set the cubic forces' share, which says little of a loosely held atom.", "The carriers' medians are weighted by the heat that each mode carries, and that of the free path needn't be the product of the other two. These medians follow whichever modes still carry the heat, so more scattering can raise them.", "Branches are counted from the lowest at each wavevector.", "The phonons' mesh has 3,969 wavevectors, and a listed mode's share of the heat is that of all its equivalent wavevectors together. The modes nearest Γ also stand for the longer waves that the mesh misses, so their shares, and those of the lowest frequencies, depend on the mesh. The four-phonon rates are sampled at random, so the lifetime and share of a mode that is scattered mostly that way can be far off.", "Tunnelling between branches is in the conductivity, and is left out of the shares of the heat and of the medians.", "The grains' walls are taken to scatter every phonon. The values by axis within one grain include tunnelling.", "The heat capacity and the diffusivity too are the vibrations' alone.", "The supercells' electrons are smeared by 0.2 eV, which weakens any anomaly that comes from the Fermi surface.", "Wavevectors q are in the reciprocal axes of the conventional cell.", "The values leave out spin–orbit coupling.", "The remaining notes are on the crystal's structure and ground state.", "A non-collinear magnetic order, of which none was calculated, may be lower.", "Without a U, r²SCAN can turn an insulating sulfide or selenide with moments into a metal, as r²SCAN did GaV₄S₈ in our tests, though most such metals had no gap in HSE06 either.", "r²SCAN can give a metal moments that are too large, or that the real one lacks, and can choose the wrong order."], "caution": "Some of these results are doubtful; see the notes after them.", "structure": {"cell": {"a": 3.969, "c": 20.346}, "sites": [["Cu", "3a", 0, 0, 0], ["Mn", "3a", 0, 0, 0.4779], ["Te", "3a", 0, 0, 0.6132], ["S", "3a", 0, 0, 0.1112]], "relaxed_in": "r²SCAN", "starting_structure": "a calculated one from the Alexandria database"}, "values": {"conductivity_W_per_m_K": 5.7, "conductivity_by_axis_W_per_m_K": {"a": 6.0, "b": 6.0, "c": 5.2}, "isotopically_pure_conductivity_W_per_m_K": 5.8, "conductivity_in_100_nm_grains_W_per_m_K": 3.2, "conductivity_by_axis_within_one_100_nm_grain_W_per_m_K": {"a": 3.5, "b": 3.5, "c": 2.8}, "frequency_below_which_heat_is_carried_in_100_nm_grains_cm-1": {"50%": 45, "90%": 101}, "percent_of_heat_by_the_lowest_three_branches_in_100_nm_grains": 70, "lattice_thermal_diffusivity_mm2_per_s": 3.4, "isochoric_heat_capacity_MJ_per_m3_K": 1.68, "heat_carriers": {"median_free_path_nm": 56, "median_speed_km_per_s": 1.7, "median_lifetime_ps": 33, "percent_of_heat_capacity_that_carries_half_the_heat": 1.4}, "frequency_below_which_heat_is_carried_cm-1": {"50%": 34, "90%": 82}, "percent_of_heat_by_frequency_cm-1": {"0 to 20": 27, "20 to 40": 33, "40 to 60": 18, "60 to 80": 10, "80 to 100": 5, "100 to 120": 2, "over 120": 4}, "percent_of_heat_by_branch": {"1": 27, "2": 30, "3": 24, "4": 6, "5": 10, "6": 2, "7 to 12": 1}, "modes_that_carry_the_most_heat": [{"branch": 3, "at": "q = (1/21, 0, 0)", "equivalent_wavevectors": 6, "frequency_cm-1": 18, "speed_km_per_s": 3.8, "lifetime_ps": 170, "percent_of_heat": 4.9}, {"branch": 2, "at": "q = (1/21, 0, 0)", "equivalent_wavevectors": 6, "frequency_cm-1": 7, "speed_km_per_s": 1.7, "lifetime_ps": 560, "percent_of_heat": 3.2}, {"branch": 1, "at": "q = (1/21, 0, 0)", "equivalent_wavevectors": 6, "frequency_cm-1": 7, "speed_km_per_s": 1.8, "lifetime_ps": 450, "percent_of_heat": 2.7}, {"branch": 3, "at": "q = (0, 1/21, 1/3)", "equivalent_wavevectors": 6, "frequency_cm-1": 28, "speed_km_per_s": 3.7, "lifetime_ps": 74, "percent_of_heat": 2.0}, {"branch": 2, "at": "q = (1/21, 0, 1/3)", "equivalent_wavevectors": 6, "frequency_cm-1": 14, "speed_km_per_s": 1.9, "lifetime_ps": 280, "percent_of_heat": 1.9}, {"branch": 3, "at": "q = (1/21, 0, 1/3)", "equivalent_wavevectors": 6, "frequency_cm-1": 27, "speed_km_per_s": 3.6, "lifetime_ps": 67, "percent_of_heat": 1.8}, {"branch": 3, "at": "q = (1/21, 1/21, 1/3)", "equivalent_wavevectors": 12, "frequency_cm-1": 36, "speed_km_per_s": 3.2, "lifetime_ps": 50, "percent_of_heat": 1.7}, {"branch": 3, "at": "q = (1/21, 1/21, 0)", "equivalent_wavevectors": 6, "frequency_cm-1": 30, "speed_km_per_s": 3.4, "lifetime_ps": 86, "percent_of_heat": 1.6}], "heat_capacity_weighted_anharmonic_linewidth_percent_of_frequency": 1.9, "cubic_forces_at_classical_thermal_displacements_percent_of_harmonic": 27, "four_phonon_percent_of_heat_carrying_phonons_scattering": 25, "tunnelling_percent_of_conductivity": 1}, "ground_state": {"method": "r²SCAN", "program": "dft", "energy_above_hull_meV_per_atom": 77, "magnetic_order": "antiferromagnetic"}, "notes_on_the_results": {"notes": ["Its phonons live so long that scattering by electrons, which is left out, may well dominate. So the conductivity may be several times too high, and fall too fast with temperature.", "The forces are those of the antiferromagnetic state that was calculated, at 0 K. Its spins then have less symmetry than the crystal, so the fit averages the force constants over their domains, and misses the harmonic forces by 2.8%. Heat that the spins carry is left out, and so is their scattering of phonons. That scattering would lower the lattice's part, above all where the spins are disordered.", "The conductivity would be 42% higher without four-phonon scattering, and 3% lower in the relaxation-time approximation.", "Our own correction for the longest sound waves, which phono3py's mesh samples poorly, gives 10% of the conductivity.", "By the fitted force constants, the lowest optical mode at Γ is 53 cm⁻¹, moving the atoms mostly perpendicular to c, with 46% of its kinetic energy on Mn, 23% on S, 19% on Te and 12% on Cu; and the lowest mode of the waves that double the cell, at q = (0, 0, 3/2), is 29 cm⁻¹, moving the atoms mostly perpendicular to c, with 64% of its kinetic energy on Te and 34% on Cu. Under 40 cm⁻¹ the fit can be off by tens of cm⁻¹, and can hide a weak instability. A mode can be low because its atoms are heavy, so these shares needn't show which atom is held most loosely.", "A separate calculation of its harmonic spectrum, by frozen waves, found no imaginary mode at its own wavevectors.", "The remaining notes are on the crystal's structure and ground state.", "In its magnetic order, a distortion strains the crystal by up to 1.5% and shifts atoms by up to 0.01 Å, which is averaged out in the structure that is given."]}, "run_times": {"this_property": ["Drawing of randomly displaced supercells: 1 s on 4 vCPUs (Intel Xeon).", "r²SCAN single point, 112 runs (spin-polarised): from 22 s (24 atoms, 36 k-points) to 5.3 min (40 atoms, 4×4×4 k-mesh) on 16 vCPUs, summing to 2.4 h.", "phono3py and FourPhonon, phonon Boltzmann transport with three-phonon scattering and randomly sampled four-phonon processes, after a fit of force constants to given forces (4 atoms, 3,969 three-phonon q-points): 2.9 min on 16 vCPUs (AMD EPYC).", "Together these used 39 vCPU-hours."]}}